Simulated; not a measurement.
{"formula": "K4ThO4", "space_group": "C2/m", "property": "relaxed structure and formation energy", "method": {"name": "r²SCAN", "program": "our DFT code", "known_error": "On oxides and halides in our tests, it missed measured formation enthalpies by 0.07 eV per atom and volumes by 1% on average. Its competing phases and elements may have used any of our builds. Put on one zero, their energies agreed within 0.13 meV per atom in nine of ten, but about one magnetic run in fifty ended in another state."}, "notes": ["A learned potential took the relaxation's first steps, and DFT finished it. No distortion of lower symmetry was looked for, except any that an order of spins or orbitals brings, so the crystal may be unstable against one.", "The values with spin–orbit coupling rest on a further run, with no atom moved. All the others leave it out. In our tests on ThN and ThTe, the coupling raised the formation energy by 0.01 eV per atom in our DFT code, but by 0.06 and 0.03 in VASP.", "The hull is built from a list of measured and predicted phases of these elements, in the same method. Most of those were relaxed by a learned potential and then loosely by DFT, which in a few left the potential's cell as it was.", "In our tests the cohesive energies of Th to Cm missed by up to 1 eV per atom.", "A label such as K1 counts that element's sites, in the structure's order.", "The formation energy is relative to bcc K, fcc Th and O₂ molecules.", "Our list of phases has no other structure of this formula, so none was compared.", "Thorium has no stable isotope, so this crystal is radioactive.", "The gap in r²SCAN is typically 20 to 30% too narrow, by our tests.", "With spin–orbit coupling a gap in r²SCAN is usually too narrow, so it needn't be nearer the real one than the gap without."], "structure": {"cell": {"a": 12.825, "b": 3.754, "c": 9.069, "beta": 120.63}, "sites": [["K", "4i", 0.2082, 0, 0.823], ["K", "4i", 0.373, 0, 0.5965], ["Th", "2a", 0, 0, 0], ["O", "4i", 0.1795, 0, 0.2561], ["O", "4i", 0.4317, 0, 0.096]], "relaxed_in": "r²SCAN", "before_relaxation": {"source": "a calculated one from the Alexandria database", "space_group": "C2/m", "cell": {"a": 12.965, "b": 3.786, "c": 9.301, "beta": 121.31}, "sites": [["K", "4i", 0.2077, 0, 0.8212], ["K", "4i", 0.374, 0, 0.6026], ["Th", "2a", 0, 0, 0], ["O", "4i", 0.1794, 0, 0.255], ["O", "4i", 0.4319, 0, 0.0918]]}}, "values": {"formation_energy_eV_per_atom": -2.238, "energy_above_hull_meV_per_atom": 25, "cohesive_energy_eV_per_atom": 4.54, "band_gap_eV": 1.71, "gap_is_direct": false, "least_direct_gap_eV": 1.86, "density_g_per_cm3": 4.0, "volume_Å3_per_atom": 20.87, "magnetic_order": "none", "formation_energy_with_spin_orbit_eV_per_atom": -2.239, "band_gap_with_spin_orbit_eV": 1.6, "least_direct_gap_with_spin_orbit_eV": 1.76, "dimensions_of_bonding": 3, "is_polar": false, "nearest_neighbours_Å": {"Th–O": 2.29, "K–O": 2.58}, "neighbours": {"K1": "5 O (1 at 2.67, 2 at 2.68 and 2 at 2.94 Å)", "K2": "4 O (2 at 2.58, 1 at 2.63 and 1 at 2.81 Å) [KO₄, with angles of 79, 93, 105 and 175°]", "Th": "6 O (2 at 2.29 and 4 at 2.41 Å) [ThO₆ octahedron, angles 78 to 102°]", "O1": "1 Th at 2.29 Å and 5 K (2 at 2.58, 2 at 2.68 and 1 at 2.81 Å)", "O2": "2 Th at 2.41 Å and 4 K (1 at 2.63, 1 at 2.67 and 2 at 2.94 Å)"}, "shortest_distances_of_other_pairs_Å": {"K–K": 3.3, "K–Th": 3.67, "Th–Th": 3.75}, "lowest_mixture_of_other_formulas": [{"formula": "K2ThO3", "space_group": "C2/c", "share_of_atoms": 0.667, "formation_energy_eV_per_atom": -2.812, "structure_is_from": "the Materials Project"}, {"formula": "K2O", "space_group": "Fm-3m", "share_of_atoms": 0.333, "formation_energy_eV_per_atom": -1.167, "structure_is_from": "the Materials Project"}], "energy_above_that_mixture_meV_per_atom": 25}, "notes_on_the_results": {"notes": ["Through its 6 O, Th shares edges with 2 Th. That count leaves out K.", "The relaxed crystal is itself among the listed phases, one from Alexandria.", "No moments survive from a start with parallel spins.", "The band gap is indirect, from the zone-boundary point k = (1, 0, 0) to Γ. The least direct gap lies at Γ. Here k is in the reciprocal axes of the conventional cell."]}, "run_times": {"relaxation_and_ground_state": ["The learned potential PET-MAD, first guess at the structure, which DFT may not use (9 atoms): 12 s on 4 vCPUs (AMD EPYC).", "Our DFT code, r²SCAN single point, 3 runs (9 atoms): from 7 s (48 k-points, spin-polarised) to 9 s (36 k-points) on 4 vCPUs, summing to 25 s.", "Our DFT code, r²SCAN relaxation (9 atoms, 48 k-points, 7 steps): 11 s on 4 vCPUs (AMD EPYC).", "Our DFT code, r²SCAN single point with band energies, 2 runs (9 atoms, 48 k-points): 12 s (bands at 10 k-points) and 18 s (bands at 105 k-points) on 4 vCPUs (Intel Xeon).", "Our DFT code, r²SCAN+SOC single point with band energies, 2 runs (9 atoms, 36 k-points): 12 s (bands at 11 k-points) and 39 s (with a search for the band edges over many further k-points) on 4 vCPUs (Intel Xeon).", "Together these used 8.6 vCPU-minutes."]}}